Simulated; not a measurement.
{"material": "Pb(111) on V-ended VB₂(0001) (aluminium diboride structure)", "family": "metal films on borides", "design": {"metal": "Pb(111)", "substrate": "VB2(0001):V"}, "interface": "Pb(111) on V-ended VB₂(0001) (aluminium diboride structure)", "metal_structure": "fcc", "model": "A clean film on a clean face, at 0 K. It is strained to a common cell with at least six of its atoms to a layer, and never to a smaller one or a multiple of that, even where the two lattices match, so it usually meets the face at many different sites. The work of adhesion is the work to part them, or twice the metal's surface energy if that is less. The contact angle follows from it by the Young–Dupré equation.", "method": "r²SCAN+rVV10 with PAW at 450 eV, in the DFT code. The learned potential PET-MAD searched for the face's reconstruction and the film's placing, and DFT relaxed the lowest that it found, with the ceramic's lower half held and the film's outer layers rigid. There is no dipole correction. Each material's crystal and surface energy, and an insulator's band edges, were calculated once beforehand, and aren't among this design's timed runs.", "check_against_measurements": {"summary": "The work of adhesion was compared with published wetting, mostly read at second hand (Samsonov 1973, Passerone 2006 and 2007, and others). Nearly all is of liquid drops, whose works were divided by 0.78, the median ratio of the liquids' measured tensions to the calculated surface energies. On 18 pairs, changes were 1.21 J/m² off, against 1.36 for predicting none. All 18 were calculated to wet fully, though 13 were measured at over 90°, perhaps on oxidised faces. Each value is then twice the metal's surface energy, whatever the substrate. With one disputed pair, Cu on TiB₂, the method is no better than predicting no change. The height is unchecked. Those pairs are all on TiB₂, ZrB₂ and HfB₂, so the other borides are unchecked, as are films of Sb, Bi and compounds.", "properties": {"work of adhesion": {"bar": "missed, with an error in a change of 1.21 J/m² where at most 0.45 was allowed, and 55% of signs right where 80% were needed", "least_change_taken_as_resolved": "1.3 J/m²"}}}, "known_limit": "The work to part is the strained film's, while the metal's surface energy is the unstrained one. The contact angle, the cap on the work of adhesion and any interface energy therefore mix the two, and may be biased where the strain changes the film's area by over 5%, as it does in this cell. The size of that bias wasn't calculated.", "work_of_adhesion_J_per_m2": 0.93, "work_to_part_J_per_m2": 2.86, "work_to_part_before_sides_relax_J_per_m2": 3.16, "work_to_part_by_PET_MAD_J_per_m2": 2.64, "given_back_as_sides_relax_J_per_m2": {"film": 0.27, "ceramic": 0.03}, "contact_angle_degrees": 0, "metal_surface_energy_J_per_m2": 0.47, "ceramic_surface_energy_mean_of_both_faces_J_per_m2": 3.79, "first_layer_above_highest_ceramic_atom_angstrom": 2.33, "first_layer_to_nearest_ceramic_atom": {"Pb–B": {"least_angstrom": 3.69, "mean_angstrom": 3.78, "film_atoms": 7, "film_atoms_near_the_least": 6, "near_means_within_angstrom": 0.35}, "Pb–V": {"least_angstrom": 2.62, "mean_angstrom": 2.78, "film_atoms": 7, "film_atoms_near_the_least": 7, "near_means_within_angstrom": 0.35}}, "in_the_top_angstrom_of_a_cell_of_the_bare_face": "1 V", "area_angstrom2": 69.4, "film_principal_strains": [-0.0343, -0.0343], "angle_as_laid_between_film_shortest_in_plane_bond_and_face_shortest_repeat_degrees": 19.1, "k_mesh": [3, 3, 1], "structure_relaxed_by_PET_MAD": {"cell_angstrom": [[8.95, 0.0, 0.0], [-4.475, 7.751, 0.0], [0.0, 0.0, 30.038]], "elements": ["B", "B", "B", "B", "B", "B", "B", "B", "B", "B", "B", "B", "B", "B", "B", "B", "B", "B", "V", "V", "V", "V", "V", "V", "V", "V", "V", "B", "B", "B", "B", "B", "B", "B", "B", "B", "B", "B", "B", "B", "B", "B", "B", "B", "B", "V", "V", "V", "V", "V", "V", "V", "V", "V", "B", "B", "B", "B", "B", "B", "B", "B", "B", "B", "B", "B", "B", "B", "B", "B", "B", "B", "V", "V", "V", "V", "V", "V", "V", "V", "V", "Pb", "Pb", "Pb", "Pb", "Pb", "Pb", "Pb", "Pb", "Pb", "Pb", "Pb", "Pb", "Pb", "Pb", "Pb", "Pb", "Pb", "Pb", "Pb", "Pb", "Pb", "Pb", "Pb", "Pb", "Pb", "Pb", "Pb", "Pb"], "positions_angstrom": [[0.0, 1.723, 5.5], [-1.492, 4.307, 5.5], [-2.983, 6.89, 5.5], [2.984, 1.723, 5.5], [1.492, 4.307, 5.5], [0.0, 6.89, 5.5], [5.967, 1.723, 5.5], [4.475, 4.307, 5.5], [2.984, 6.89, 5.5], [1.492, 0.862, 5.5], [0.0, 3.446, 5.5], [-1.492, 6.029, 5.5], [4.475, 0.862, 5.5], [2.984, 3.446, 5.5], [1.492, 6.029, 5.5], [7.459, 0.862, 5.5], [5.967, 3.446, 5.5], [4.475, 6.029, 5.5], [-0.0, 0.0, 7.028], [-1.492, 2.584, 7.028], [-2.984, 5.168, 7.028], [2.983, 0.0, 7.028], [1.492, 2.584, 7.028], [-0.0, 5.168, 7.028], [5.967, 0.0, 7.028], [4.475, 2.584, 7.028], [2.983, 5.168, 7.028], [-0.0, 1.722, 8.507], [-1.492, 4.306, 8.507], [-2.983, 6.89, 8.507], [2.983, 1.722, 8.507], [1.492, 4.306, 8.507], [-0.0, 6.89, 8.507], [5.967, 1.722, 8.507], [4.475, 4.306, 8.507], [2.983, 6.89, 8.507], [1.492, 0.861, 8.507], [-0.0, 3.445, 8.507], [-1.492, 6.029, 8.507], [4.475, 0.861, 8.507], [2.983, 3.445, 8.507], [1.492, 6.029, 8.507], [7.458, 0.861, 8.507], [5.967, 3.445, 8.507], [4.475, 6.029, 8.507], [-0.002, 0.004, 10.005], [-1.492, 2.584, 10.009], [-2.988, 5.166, 10.0], [2.986, 0.001, 9.987], [1.492, 2.586, 10.008], [0.002, 5.161, 10.0], [5.973, -0.0, 10.002], [4.476, 2.587, 10.004], [2.982, 5.168, 10.009], [0.002, 1.728, 11.553], [-1.5, 4.302, 11.536], [-2.985, 6.896, 11.529], [2.992, 1.723, 11.54], [1.489, 4.302, 11.573], [0.008, 6.88, 11.516], [5.97, 1.725, 11.544], [4.467, 4.31, 11.562], [2.985, 6.896, 11.568], [1.499, 0.868, 11.537], [-0.002, 3.442, 11.569], [-1.496, 6.023, 11.516], [4.485, 0.861, 11.527], [2.982, 3.447, 11.551], [1.494, 6.024, 11.543], [7.461, 0.866, 11.573], [5.959, 3.449, 11.561], [4.468, 6.037, 11.543], [4.518, 7.773, 12.928], [7.444, 2.596, 12.95], [5.957, 5.203, 12.903], [-1.46, 7.726, 12.852], [1.519, 2.557, 12.943], [-0.037, 5.176, 12.908], [1.47, 7.743, 12.919], [4.472, 2.565, 12.926], [2.976, 5.174, 12.949], [7.068, 4.622, 15.328], [3.121, 3.46, 15.346], [8.974, 2.101, 15.359], [4.252, 6.416, 15.333], [9.972, 6.083, 15.303], [1.308, 9.29, 15.328], [7.045, 8.041, 15.444], [9.834, 5.759, 18.445], [6.653, 4.596, 18.473], [12.326, 3.507, 18.52], [7.223, 7.933, 18.605], [4.055, 6.786, 18.481], [4.666, 10.127, 18.533], [10.425, 9.068, 18.487], [11.311, 5.096, 21.678], [8.115, 3.989, 21.678], [4.918, 2.882, 21.678], [8.754, 7.311, 21.678], [5.558, 6.203, 21.678], [6.197, 9.525, 21.678], [3.0, 8.418, 21.678], [7.476, 5.834, 24.538], [4.279, 4.727, 24.538], [10.033, 3.62, 24.538], [4.918, 8.049, 24.538], [10.672, 6.942, 24.538], [2.361, 10.264, 24.538], [8.115, 9.156, 24.538]]}, "structure_relaxed_by_DFT": {"cell_angstrom": [[8.95, 0.0, 0.0], [-4.475, 7.751, 0.0], [0.0, 0.0, 30.038]], "elements": ["B", "B", "B", "B", "B", "B", "B", "B", "B", "B", "B", "B", "B", "B", "B", "B", "B", "B", "V", "V", "V", "V", "V", "V", "V", "V", "V", "B", "B", "B", "B", "B", "B", "B", "B", "B", "B", "B", "B", "B", "B", "B", "B", "B", "B", "V", "V", "V", "V", "V", "V", "V", "V", "V", "B", "B", "B", "B", "B", "B", "B", "B", "B", "B", "B", "B", "B", "B", "B", "B", "B", "B", "V", "V", "V", "V", "V", "V", "V", "V", "V", "Pb", "Pb", "Pb", "Pb", "Pb", "Pb", "Pb", "Pb", "Pb", "Pb", "Pb", "Pb", "Pb", "Pb", "Pb", "Pb", "Pb", "Pb", "Pb", "Pb", "Pb", "Pb", "Pb", "Pb", "Pb", "Pb", "Pb", "Pb"], "positions_angstrom": [[0.0, 1.723, 5.5], [-1.492, 4.307, 5.5], [-2.983, 6.89, 5.5], [2.984, 1.723, 5.5], [1.492, 4.307, 5.5], [0.0, 6.89, 5.5], [5.967, 1.723, 5.5], [4.475, 4.307, 5.5], [2.984, 6.89, 5.5], [1.492, 0.862, 5.5], [0.0, 3.446, 5.5], [-1.492, 6.029, 5.5], [4.475, 0.862, 5.5], [2.984, 3.446, 5.5], [1.492, 6.029, 5.5], [7.459, 0.862, 5.5], [5.967, 3.446, 5.5], [4.475, 6.029, 5.5], [-0.0, 0.0, 7.028], [-1.492, 2.584, 7.028], [-2.984, 5.168, 7.028], [2.983, 0.0, 7.028], [1.492, 2.584, 7.028], [-0.0, 5.168, 7.028], [5.967, 0.0, 7.028], [4.475, 2.584, 7.028], [2.983, 5.168, 7.028], [0.0, 1.722, 8.507], [-1.492, 4.306, 8.507], [-2.983, 6.89, 8.507], [2.983, 1.722, 8.507], [1.492, 4.306, 8.507], [0.0, 6.89, 8.507], [5.967, 1.722, 8.507], [4.475, 4.306, 8.507], [2.983, 6.89, 8.507], [1.492, 0.861, 8.507], [0.0, 3.445, 8.507], [-1.492, 6.029, 8.507], [4.475, 0.861, 8.507], [2.983, 3.445, 8.507], [1.492, 6.029, 8.507], [7.458, 0.861, 8.507], [5.967, 3.445, 8.507], [4.475, 6.029, 8.507], [-0.003, 0.005, 10.016], [-1.494, 2.585, 10.02], [-2.99, 5.169, 10.014], [2.984, -0.001, 10.004], [1.492, 2.587, 10.015], [-0.002, 5.163, 10.013], [5.97, -0.001, 10.012], [4.476, 2.587, 10.013], [2.981, 5.169, 10.02], [-0.002, 1.732, 11.543], [-1.504, 4.304, 11.54], [-2.989, 6.895, 11.539], [2.986, 1.726, 11.534], [1.489, 4.304, 11.562], [0.005, 6.883, 11.53], [5.97, 1.725, 11.539], [4.466, 4.312, 11.56], [2.983, 6.894, 11.561], [1.493, 0.867, 11.537], [-0.004, 3.443, 11.559], [-1.498, 6.024, 11.535], [4.482, 0.863, 11.529], [2.983, 3.451, 11.543], [1.491, 6.023, 11.541], [7.459, 0.867, 11.562], [5.96, 3.449, 11.558], [4.464, 6.038, 11.543], [4.493, 7.775, 12.916], [7.448, 2.592, 12.94], [5.948, 5.193, 12.903], [-1.472, 7.749, 12.861], [1.508, 2.57, 12.916], [-0.024, 5.164, 12.896], [1.478, 7.744, 12.897], [4.47, 2.57, 12.901], [2.974, 5.176, 12.943], [7.253, 4.536, 15.243], [3.058, 3.395, 15.241], [9.016, 1.883, 15.267], [4.411, 6.282, 15.274], [10.129, 6.088, 15.23], [1.334, 9.34, 15.221], [7.211, 7.918, 15.46], [9.689, 5.66, 18.323], [6.537, 4.504, 18.334], [12.163, 3.384, 18.371], [7.106, 7.829, 18.511], [3.948, 6.653, 18.394], [4.517, 9.979, 18.399], [10.277, 8.976, 18.34], [11.388, 5.138, 21.445], [8.191, 4.031, 21.445], [4.994, 2.923, 21.445], [8.83, 7.352, 21.445], [5.634, 6.245, 21.445], [6.273, 9.567, 21.445], [3.077, 8.46, 21.445], [7.552, 5.876, 24.306], [4.355, 4.769, 24.306], [10.109, 3.662, 24.306], [4.994, 8.091, 24.306], [10.748, 6.984, 24.306], [2.437, 10.305, 24.306], [8.191, 9.198, 24.306]]}, "work_of_adhesion_is_capped": "The calculated work to part is larger than the metal's own work of cohesion, so the work of adhesion is the latter. The work to part is the interface's, and a margin of under about 0.1 J/m² doesn't settle which would break first.", "run_times": ["search of a film's placings with PET-MAD (109 atoms): 102 s on 16 vCPUs (AMD EPYC).", "r²SCAN+rVV10 relaxation of a slab, 5 runs (28 to 109 atoms): 68 to 307 s each on 16 vCPUs (AMD EPYC, Intel Xeon)."]}